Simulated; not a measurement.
{"formula": "Na4Ga3Si3O12Br", "space_group": "P-43n", "property": "band gap", "method": {"name": "HSE06, without phonons or spin–orbit coupling, but for the values that name the coupling", "program": "dft", "known_error": "In our tests on crystals other than halides to which it gave 4 to 6 eV, HSE06 missed 14 measured band gaps by 0.4 eV on average, nearly always too narrow, and 28 edges of absorption by as much, either way."}, "structure": {"cell": {"a": 9.001}, "sites": [["Na", "8e", 0.181, 0.181, 0.181], ["Ga", "6c", 0.25, 0.5, 0], ["Si", "6d", 0.25, 0, 0.5], ["O", "24i", 0.0696, 0.365, 0.6518], ["Br", "2a", 0, 0, 0]], "relaxed_in": "r²SCAN", "starting_structure": "a calculated one from the Materials Project"}, "values": {"band_gap_eV": 5.69, "gap_type": "direct", "valence_top_at": "Γ", "conduction_bottom_at": "Γ", "least_direct_gap_eV": 5.69, "band_gap_with_spin_orbit_eV": 5.59}, "ground_state": {"method": "r²SCAN", "program": "dft", "energy_above_hull_meV_per_atom": 0, "band_gap_eV": 4.81, "magnetic_order": "none"}, "notes_on_the_results": {"notes": ["The gap with spin–orbit coupling is HSE06's, less the 0.10 eV that the coupling takes from the gap in r²SCAN on this structure."]}, "run_times": {"this_property": ["HSE06 single point (46 atoms, 2×2×2 k-mesh): 16 s on 16 vCPUs (AMD EPYC).", "r²SCAN+SOC single point with band energies (46 atoms, 3×3×3 k-mesh, with a search for the band edges over many further k-points): 2.6 min on 16 vCPUs (AMD EPYC).", "Together these used 45 vCPU-minutes.", "Of these, the runs added for a study of the band edges with spin–orbit coupling (methods run: r²SCAN+SOC) used 41 vCPU-minutes.", "A calculation may also rest on runs that weren't added for it."]}}